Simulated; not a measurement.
{"formula": "TiMo3N4", "space_group": "Pm-3m", "property": "relaxed structure and formation energy", "method": {"name": "r²SCAN", "program": "dft", "known_error": "On compounds other than oxides and halides in our tests, it missed measured formation enthalpies by 0.06 eV per atom and volumes by 1.6% on average. Its competing phases and elements may have used one too. Put on one zero, their energies agreed within 0.13 meV per atom in nine of ten, but about one magnetic run in fifty ended in another state."}, "notes": ["A learned potential took the relaxation's first steps, and DFT finished it. No distortion of lower symmetry was looked for, except any that an order of spins or orbitals brings, so the crystal may be unstable against one.", "The hull is built from a list of measured and predicted phases of these elements, in the same method. Most of those were relaxed by a learned potential and then loosely by DFT, which in a few left the potential's cell as it was.", "In our tests the cohesive energies of 22 transition metals missed by 0.4 eV per atom on average, and a compound carries its elements' errors in proportion.", "The states at the Fermi level are averaged over about 0.1 eV.", "A label such as N1 counts that element's sites, in the structure's order.", "The formation energy is relative to ω-Ti (lower in r²SCAN than its usual form), bcc Mo and N₂ molecules.", "Our list of phases has no other structure of this formula, so none was compared."], "caution": "Some of these results are doubtful; see the notes after them.", "values": {"formation_energy_eV_per_atom": -0.584, "energy_above_hull_meV_per_atom": 311, "cohesive_energy_eV_per_atom": 5.68, "band_gap_eV": 0.0, "states_at_fermi_level_per_eV_per_atom": 0.55, "unenhanced_sommerfeld_coefficient_mJ_per_K2_per_mol_of_atoms": 1.29, "density_g_per_cm3": 8.07, "volume_Å3_per_atom": 10.08, "magnetic_order": "ferrimagnetic", "kind_of_order_is_decided_in_this_method": true, "net_moment_μB_per_formula_unit": 0.51, "dimensions_of_bonding": 3, "is_polar": false, "nearest_neighbours_Å": {"Mo–N": 2.16, "Ti–N": 2.16}, "neighbours": {"Ti": "6 N at 2.16 Å and 12 Mo at 3.05 Å [TiN₆ octahedron]", "Mo": "6 N at 2.16 Å, 4 Ti at 3.05 Å and 8 Mo at 3.05 Å [MoN₆ octahedron]", "N1": "6 Mo at 2.16 Å", "N2": "2 Ti at 2.16 Å and 4 Mo at 2.16 Å"}, "lowest_mixture_of_other_formulas": [{"formula": "Mo5N6", "space_group": "P6_3/mcm", "share_of_atoms": 0.688, "formation_energy_eV_per_atom": -0.595, "structure_is_by_analogy": true}, {"formula": "TiN", "space_group": "Fm-3m", "share_of_atoms": 0.25, "formation_energy_eV_per_atom": -1.943, "structure_is_from": "the Materials Project"}, {"formula": "Mo", "share_of_atoms": 0.062}], "energy_above_that_mixture_meV_per_atom": 311}, "structure": {"cell": {"a": 4.32}, "sites": [["Ti", "1a", 0, 0, 0], ["Mo", "3c", 0, 0.5, 0.5], ["N", "1b", 0.5, 0.5, 0.5], ["N", "3d", 0.5, 0, 0]], "relaxed_in": "r²SCAN", "before_relaxation": {"source": "an ordered model of a disordered alloy, made by putting other elements into a structure from the Materials Project or the Crystallography Open Database and relaxing it with the learned potential PET-OMat", "space_group": "Pm-3m", "cell": {"a": 4.311}, "sites": [["Ti", "1a", 0, 0, 0], ["Mo", "3c", 0, 0.5, 0.5], ["N", "1b", 0.5, 0.5, 0.5], ["N", "3d", 0.5, 0, 0]]}}, "notes_on_the_results": {"notes": ["Only some starts reach its moments, and DFT often gives such a metal moments that the real one lacks, so this one's may not be real."]}, "run_times": {"relaxation_and_ground_state": ["The learned potential PET-MAD, first guess at the structure, which DFT may not use (8 atoms): 11 s on 4 vCPUs (AMD EPYC).", "r²SCAN single point, 13 runs: from 3 s (8 atoms, 500 k-points, light settings) to 19 s (16 atoms, 216 k-points, spin-polarised, light settings) on 4 vCPUs (AMD EPYC), summing to 85 s.", "r²SCAN relaxation, 2 runs (8 atoms, 500 k-points, 4 steps): 5 s each on 4 vCPUs (AMD EPYC).", "r²SCAN relaxation, 2 runs (8 atoms, spin-polarised): 16 s (1,024 k-points, 5 steps) and 17 s (500 k-points, 6 steps) on 16 vCPUs (Intel Xeon).", "r²SCAN single point (16 atoms, 216 k-points, spin-polarised, light settings): 24 s on 4 vCPUs (AMD EPYC).", "r²SCAN single point with band energies (8 atoms, 1,024 k-points, bands at 249 k-points, spin-polarised): 13 s on 16 vCPUs (Intel Xeon).", "Together these used 21 vCPU-minutes."]}}